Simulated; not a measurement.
{"formula": "AlAmTeO6", "space_group": "P-31c", "property": "magnetic ground state among collinear orders", "method": {"name": "r²SCAN", "program": "dft", "known_error": "On compounds of Ce, Yb and the actinides in our tests, it told rightly whether a magnet has a net moment or is an antiferromagnet in 29 of 41, and gave moments to 30 of 43 that have no magnetic order."}, "notes": ["The moments are spins alone, and a site's is that within a sphere whose radius is about 0.4 of its atom's shortest bond.", "The values with spin–orbit coupling rest on a further run, with no atom moved and the spins started along c. All the others leave it out.", "Nearly all the compounds of Am from which the hull is built are copies of like elements' compounds, so a missing competing phase is likelier than usual.", "A partly filled 5f shell has several states in r²SCAN, and a calculation can end in one that is up to 0.1 eV per atom above the lowest, with another gap and another ranking of the magnetic orders. In our tests against measurement, r²SCAN bound trivalent americium too weakly, by about 0.8 eV for each Am atom, and tetravalent by 0.4. So it can make americium divalent where it really isn't.", "The moments on americium are the spins alone, without the orbital moment. In trivalent americium, the usual kind, the orbital moment cancels the spin, so americium may really have no moment.", "r²SCAN puts the filled 5f levels of americium too high and the empty ones too low, so the real gap may be much wider than r²SCAN's, as it was by 1.5 to 2 eV in our tests of three dioxides.", "With spin–orbit coupling a gap in r²SCAN is usually too narrow, so it needn't be nearer the real one than the gap without."], "caution": "Some of these results are doubtful; see the notes after them.", "values": {"magnetic_order": "ferromagnetic", "kind_of_order_is_decided_in_this_method": false, "net_moment_μB_per_formula_unit": 6.0, "magnetisation_T": 0.62, "site_moments_μB": {"Am": 5.5}, "with_spin_orbit": {"sizes_of_spin_moments_μB": {"Am": 5.33}, "net_spin_moment_μB_per_formula_unit": 5.85}, "without_it_on_the_same_k_points": {"sizes_of_spin_moments_μB": {"Am": 5.5}, "net_spin_moment_μB_per_formula_unit": 6.0}, "list_of_orders_from_another_structure_or_filling": [{"order": "parallel spins", "energy_meV_per_magnetic_atom": 0}, {"order": "spins opposed in none of the Am–Am pairs at 5.01 Å, all at 5.07 Å and all at 5.11 Å", "energy_meV_per_magnetic_atom": 0.7}, {"order": "spins opposed in all of the Am–Am pairs at 5.01 Å, half at 5.07 Å and all at 5.11 Å", "energy_meV_per_magnetic_atom": 0.9}, {"order": "spins opposed in all of the Am–Am pairs at 5.01 Å, half at 5.07 Å and none at 5.11 Å", "energy_meV_per_magnetic_atom": 1.9}]}, "structure": {"cell": {"a": 5.05, "c": 10.214}, "sites": [["Al", "2c", "1/3", "2/3", 0.25], ["Am", "2b", 0, 0, 0], ["Te", "2d", "2/3", "1/3", 0.25], ["O", "12i", 0.0022, 0.3728, 0.1458]], "relaxed_in": "r²SCAN", "starting_structure": "a guess, made by putting other elements into another crystal's structure, with its cell estimated from like compounds, by learned potentials and a fit to DFT's volumes"}, "ground_state": {"method": "r²SCAN", "program": "dft", "energy_above_hull_meV_per_atom": 0}, "notes_on_the_results": {"notes": ["By their coarse meshes of k-points, the list's energies can be several meV off.", "The runs in the list of orders had another structure, spin state or filling of the orbitals than the ground state, so their energies don't measure the coupling of its spins.", "The magnetic order is undecided, since the lowest states are too close to rank with confidence. One of them has opposed spins and no net moment, and the values are for another.", "This is the lowest state found from 16 collinear starts. The list's distances and energies, per Am, are from rougher runs with fewer k-points, on one structure close to the final one. With the two compared states relaxed and with the full k-points, the best other state lies 0.7 meV per Am higher. In the rougher runs, an opposed order at +1.9 meV per Am has a gap in r²SCAN that is 0.08 eV wider than parallel spins'. The list leaves out further states, from +1.9 up.", "Parallel spins gain 151 meV per Am on leaving the crystal's symmetry, under which the electrons share a degenerate level's orbitals equally. That comes from filling some of those orbitals rather than others, together with the distortion, and mostly from the filling if the atoms hardly move.", "Spin–orbit coupling, which the search of orders leaves out, splits an f shell's levels by itself, so the real crystal may gain nothing by distorting.", "A distortion to a lower symmetry strains the crystal by up to 0.8% and shifts atoms by up to 0.02 Å, which is averaged out in the structure that is given."]}}